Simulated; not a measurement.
{"formula": "ZrFeNiSi2", "space_group": "I-4m2", "property": "electric field gradients and quadrupole couplings", "method": {"name": "r²SCAN", "program": "our DFT code", "known_error": "In our tests on 74 crystals, none a known magnet or with a U, 83 quadrupole couplings lay typically 10% from the measured ones, but small ones can be far off, and in four salts with nearly degenerate d orbitals Fe's Mössbauer splittings were mostly 1.6 to 3 times too large."}, "notes": ["The gradients are for atoms at rest. Vzz is the tensor's principal value of largest size. A coupling is the size of eQVzz/h, for the isotope's tabulated quadrupole moment Q (Stone, IAEA, INDC(NDS)-0833, 2021).", "The gradient at Ni is less sure than the known error says. In our repeats of gradients over 0.3 × 10²¹ V/m² that passed our other checks, our DFT code's and VASP's sizes differed by over a quarter at 17 of 48 sites of Ni and 12 of 44 of Ir, against 4% of all others.", "The remaining notes are on the crystal's structure and ground state.", "r²SCAN puts the magnetic metals Cr, Fe and Co too low in energy beside many of their compounds, so one that has been made can seem unstable, most of all where that element is among its competing phases.", "A non-collinear magnetic order, of which none was calculated, may be lower.", "r²SCAN can give a metal moments that are too large, or that the real one lacks, and can choose the wrong order."], "caution": "Some of these results are doubtful; see the notes after them.", "values": {"sites": {"Zr": {"Vzz_1e21_V_per_m2": -1.43, "asymmetry": 0.19, "isotope": "91Zr", "quadrupole_coupling_size_MHz": 6.07, "highest_NQR_line_MHz": 1.81}, "Fe": {"Vzz_1e21_V_per_m2": 0.81, "asymmetry": 0.54}, "Ni": {"Vzz_1e21_V_per_m2": 0.75, "asymmetry": 0.11, "Vzz_axis": "at 51° to its shortest bond (to Si)", "isotope": "61Ni", "quadrupole_coupling_size_MHz": 2.92, "highest_NQR_line_MHz": 1.46}, "Si": {"Vzz_1e21_V_per_m2": -1.39, "asymmetry": 0.79}}}, "structure": {"cell": {"a": 3.766, "c": 9.651}, "sites": [["Zr", "2a", 0, 0, 0], ["Fe", "2c", 0, 0.5, 0.25], ["Ni", "2d", 0, 0.5, 0.75], ["Si", "4e", 0, 0, 0.3786]], "relaxed_in": "r²SCAN", "starting_structure": "a calculated one from the Alexandria database"}, "ground_state": {"method": "r²SCAN", "program": "our DFT code", "energy_above_hull_meV_per_atom": 25, "magnetic_order": "antiferromagnetic"}, "notes_on_the_results": {"notes": ["By Löwdin's projections, Ni's d orbitals hold 8.88 electrons, and dxy + dx²−y² − (dxz + dyz)/2 − dz² is −0.03, with z along the axis of Vzz. These counts move charge from anions to cations, so they compare only between sites with like neighbours, and to about 0.03 electron. A positive imbalance makes Vzz more positive, but uneven p orbitals, which aren't counted, often outweigh it.", "At Zr, Fe and Si, a coarser mesh of k-points may change the gradient by up to a quarter, or by 0.04 × 10²¹ V/m² where it is small.", "The gradients are those of the magnetic state, whose order, uneven filling of the orbitals or slight distortion can give a site a gradient or an asymmetry that the structure's symmetry forbids. Where it makes a site's atoms differ, the largest is given. Vzz runs from −1.39 to −1.34 at Si. An NQR line leaves out the hyperfine field of that order, which would split it.", "The remaining notes are on the crystal's structure and ground state.", "In its magnetic order, a distortion strains the crystal by up to 0.2%, which is averaged out in the structure that is given."]}, "run_times": {"this_property": ["Our DFT code, r²SCAN single point with electric field gradients, 2 runs (10 atoms, spin-polarised): 79 s (1,512 k-points) and 2.4 min (3,240 k-points) on 16 vCPUs (AMD EPYC).", "Our DFT code, r²SCAN single point (10 atoms, 1,152 k-points, spin-polarised): 83 s on 16 vCPUs (AMD EPYC).", "Together these used 82 vCPU-minutes."]}}